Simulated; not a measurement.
{"material": "amorphous As₄₃Sb₁₈Se₃₉", "nominal_atomic_percent": {"As": 43.0, "Sb": 18.0, "Se": 39.0}, "how_its_cells_were_made": "A learned potential (a NEP) cooled 6 melts of about 100 atoms (starting temperature 1200 K) at 0.7 K/ps, under 0.3 GPa, and another, PET-MAD, annealed them. VASP, in r²SCAN+rVV10 without spin, then relaxed each glass's atoms and volume at 0 K. The melts were cooled under a load, which was chosen to bring six trial glasses near their measured densities. So fast a quench leaves more disorder than a real glass has, and the composition may really crystallise or unmix.", "cell": "Number 3 of 6. One cell's values scatter about the glass's.", "atoms_in_the_cell": {"As": 42, "Sb": 18, "Se": 38}, "structure": {"method": "A learned potential's quench, last relaxed in r²SCAN+rVV10 by our DFT code.", "cubic_cell_side_angstrom": 14.078, "positions_angstrom": {"As": [[0.62, 13.11, 4.21], [7.97, 2.58, 6.26], [10.44, 0.48, 4.44], [7.06, 13.51, 6.17], [13.76, 0.15, 6.22], [11.45, 2.01, 0.9], [8.49, 2.36, 9.86], [2.86, 3.65, 5.17], [9.74, 11.51, 0.48], [13.5, 11.34, 8.5], [11.52, 14.07, 9.8], [12.02, 8.97, 1.44], [1.51, 0.54, 8.78], [9.94, 10.8, 8.3], [7.75, 9.99, 0.79], [13.07, 7.82, 4.99], [12.4, 1.83, 5.01], [9.65, 12.19, 12.16], [5.89, 1.53, 5.51], [13.83, 13.2, 10.06], [9.74, 7.47, 7.13], [1.69, 11.47, 7.57], [6.43, 4.4, 13.75], [7.68, 9.81, 3.27], [6.26, 11.94, 0.48], [10.45, 13.19, 7.75], [12.23, 5.33, 2.12], [11.05, 8.45, 3.74], [9.96, 10.64, 4.11], [2.87, 0.03, 4.53], [1.63, 7.38, 13.85], [3.98, 7.13, 6.5], [8.22, 13.47, 0.83], [12.33, 12.25, 6.52], [8.23, 10.29, 11.53], [9.11, 2.53, 4.01], [7.89, 13.99, 12.52], [12.58, 1.98, 8.72], [6.07, 11.37, 12.13], [12.41, 5.45, 4.62], [0.97, 10.85, 5.27], [13.5, 3.25, 1.68]], "Sb": [[7.02, 5.08, 6.08], [4.5, 9.75, 9.16], [0.02, 7.29, 1.87], [0.42, 8.13, 11.56], [9.68, 6.2, 4.69], [2.23, 3.26, 8.76], [4.42, 9.31, 13.03], [0.67, 11.76, 13.54], [0.39, 1.99, 12.3], [10.07, 5.46, 13.61], [4.6, 6.88, 3.85], [4.9, 0.85, 8.39], [3.61, 10.84, 2.29], [7.51, 6.19, 9.77], [12.84, 5.45, 9.18], [4.23, 1.47, 13.07], [6.95, 1.12, 3.0], [2.79, 4.88, 0.23]], "Se": [[7.73, 11.02, 9.25], [2.22, 5.57, 3.83], [12.17, 6.99, 11.15], [1.16, 5.16, 10.17], [11.37, 14.07, 2.28], [3.42, 3.68, 11.98], [8.77, 10.34, 6.19], [6.56, 3.76, 10.0], [9.7, 5.41, 8.51], [2.13, 2.07, 3.49], [5.77, 8.58, 7.19], [0.87, 3.73, 6.63], [7.25, 0.34, 9.47], [3.28, 10.29, 4.8], [12.47, 0.59, 13.32], [12.07, 8.14, 7.17], [2.79, 11.2, 12.17], [7.31, 12.77, 3.9], [7.66, 7.46, 3.17], [4.44, 7.79, 10.92], [9.1, 1.95, 12.22], [3.3, 14.06, 10.35], [8.08, 6.6, 12.27], [3.86, 13.42, 2.43], [4.74, 5.11, 7.54], [5.77, 4.58, 3.89], [5.06, 2.88, 1.1], [5.04, 6.3, 0.32], [13.78, 4.16, 13.54], [11.83, 3.41, 10.48], [5.01, 12.61, 7.2], [10.26, 8.06, 0.13], [2.1, 9.22, 8.32], [13.04, 9.99, 12.67], [8.31, 4.51, 1.21], [11.21, 2.77, 6.91], [1.07, 10.61, 1.79], [1.91, 0.93, 0.06]]}}, "density": {"method": "The volume that VASP's r²SCAN+rVV10 gave after the learned potential's quench.", "known_error": "It was about 4% under the measured density in 32 chalcogenide glasses and films.", "g_per_cm3": 4.96}, "thermal_conductivity": {"method": "Calculated by the harmonic theory of Allen and Feldman, in r²SCAN+rVV10 without spin, by our plane-wave PAW DFT code. That relaxed the cell's atoms again at its volume, to 0.003 eV/Å, and found its force constants by perturbation theory, at 300 eV and Γ. They were interpolated to 4×4×4 wavevectors, with the long-ranged forces of the Born charges. A mode's diffusivity sums its couplings to the others by the heat flux, and we gave that sum's delta function a Gaussian's standard deviation of 0.38 meV, which is four spacings of the lower half of the modes. The modes have Bose–Einstein statistics, and the structure is frozen at every temperature. Anharmonicity, the long free paths of sound waves, any electrons' heat and a film's interfaces are left out.", "known_error": "It usually reads low, and it failed its check on changes. For about 35 chalcogenide glasses and films at room temperature, it gave a median of about 0.75 of the measured value, and 0.6 to 1.15 for eight in ten. Most bulk selenides read about 0.7, as did Ge₂Sb₂Te₅, the best-measured film, while one laboratory's films and two Te-rich glasses mostly read high. It followed the changes among bulk Ge–Ga–Se glasses, but among like tellurides it did worse than assuming none. Other temperatures are unchecked, and many such glasses soften or crystallise below 600 K.", "at_300_k_w_per_m_k": 0.163, "along_x_y_and_z_at_300_k_w_per_m_k": [0.162, 0.15, 0.178], "by_temperature_w_per_m_k": {"100 K": 0.148, "150 K": 0.157, "200 K": 0.16, "250 K": 0.162, "300 K": 0.163, "400 K": 0.164, "500 K": 0.165, "600 K": 0.165}}, "dielectric_response": {"method": "Perturbation theory in r²SCAN+rVV10 by our DFT code, on one shifted k-point, with the ions' part from the harmonic modes at Γ. One soft mode can dominate that part in a cell.", "known_error": "These weren't checked against measurements, and defect levels in a quenched cell's gap can inflate them. In 99 chalcogenide cells the electronic constant was a median 6% above that of a method in VASP, and the static one 9%. In this cell, the program warned that the k-points may be too few for this response.", "electronic_dielectric_constant": 11.9, "static_dielectric_constant": 19.1, "mean_born_charges_e": {"As": 0.43, "Sb": 2.68, "Se": -1.74}}, "run_times": ["r²SCAN+rVV10 relaxation, perturbation theory with a field and Allen–Feldman sums in our DFT code (98 atoms): 911 s on 16 vCPUs (AMD EPYC)."]}